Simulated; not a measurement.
{"formula": "Pt6SnGe", "space_group": "P4/mmm", "property": "orbital make-up of the electronic states", "method": {"name": "r²SCAN, with Löwdin's projections of the states", "program": "our DFT code", "known_error": "In our tests on 61 crystals, our DFT code and VASP agreed within 0.05 eV on a centre and 1 point on a share nine times in ten, but another choice of orbitals often changes a share by 10 to 60% of itself, and typically moves a centre by 0.1 eV, or by 0.3 for an early metal's d and 0.7 for a metal's p."}, "notes": ["Our DFT code projects the states on free atoms' orbitals, made orthogonal by Löwdin's method, and our own script averages over energy, so counts and shares are approximate.", "A shell's centre is the mean energy of the middle 80% of its filled states, over all its element's atoms, and its marks are the means around their 10% and 90% points. Its count includes its share of the bonds, so a formally empty shell has one too.", "Energies are from the Fermi level, and states are counted down to −12 eV, or −17 for Sn 5s, Sn 5p, Ge 4s and Ge 4p. A shell may have gaps between its marks, so its centre is a mean and needn't be a level. Weight in a distant band can pull a mark far out, and the centre too.", "Densities of states are of both spins, and are converged to about 5%, except beside narrow peaks and in dips. Those at the Fermi level are averaged over about 0.1 eV, so beside a steep edge they take in its tail.", "The rest of the states lies in shells that aren't named, such as most elements' outer s, or in no orbital, as between the atoms. Most metals' empty p shells aren't projected on, so their neighbours' counts and shares take in part of that weight.", "These states are calculated without spin–orbit coupling, which would split Pt 5d and Sn 5p."], "structure": {"cell": {"a": 3.985, "c": 7.941}, "sites": [["Pt", "1a", 0, 0, 0], ["Pt", "1b", 0, 0, 0.5], ["Pt", "4i", 0, 0.5, 0.2573], ["Sn", "1c", 0.5, 0.5, 0], ["Ge", "1d", 0.5, 0.5, 0.5]], "relaxed_in": "r²SCAN", "starting_structure": "a calculated one from the Alexandria database"}, "values": {"filled_shells": {"Pt 5d": {"electrons_per_atom": 9.0, "centre_eV": -3.66, "lower_mark_eV": -6.2, "upper_mark_eV": -1.3}, "Sn 5s": {"electrons_per_atom": 1.4, "centre_eV": -8.5, "lower_mark_eV": -11.0, "upper_mark_eV": -1.4}, "Sn 5p": {"electrons_per_atom": 2.4, "centre_eV": -5.69, "lower_mark_eV": -8.1, "upper_mark_eV": -2.7}, "Ge 4s": {"electrons_per_atom": 1.6, "centre_eV": -9.34, "lower_mark_eV": -11.7, "upper_mark_eV": -1.7}, "Ge 4p": {"electrons_per_atom": 2.5, "centre_eV": -5.73, "lower_mark_eV": -7.9, "upper_mark_eV": -2.6}}, "states_at_the_fermi_level_per_eV_per_atom": 0.32, "mean_states_per_eV_per_atom_in_ranges_from_the_fermi_level": {"−1.5 to 0 eV": 0.53, "−0.3 to 0 eV": 0.39, "0 to 0.3 eV": 0.23, "0 to 1.5 eV": 0.51}, "shares_at_the_fermi_level_percent": {"Pt 5d": 92, "Ge 4p": 3, "Sn 5p": 3, "the rest": 2}, "states_at_the_fermi_level_per_eV_per_atom_of_its_element": {"Pt 5d": 0.39, "Sn 5s": 0.001, "Sn 5p": 0.072, "Ge 4s": 0.001, "Ge 4p": 0.089}}, "ground_state": {"method": "r²SCAN", "program": "our DFT code", "energy_above_hull_meV_per_atom": 72, "magnetic_order": "none"}, "notes_on_the_results": {"notes": ["Within 1.5 eV of the Fermi level the density of states, per eV and atom and averaged over about 0.1 eV, is highest (1.17) at the lower end of that range. Within 1.5 eV of the Fermi level it is lowest (0.19) at +0.25 eV.", "The remaining notes are on the crystal's structure and ground state.", "Spin–orbit coupling takes the ground state's density of states at the Fermi level from 0.32 to 0.40 per eV per atom."]}, "run_times": {"this_property": ["Our DFT code, r²SCAN single point with density of states (8 atoms, 405 k-points, 2,601-point k-mesh for the density of states): 13 s on 16 vCPUs (AMD EPYC)."]}}